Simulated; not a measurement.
{"formula": "ScMg2Ag", "space_group": "F-43m", "property": "surface energy and work function", "of": {"face": "(1 0 0)", "termination": "half a plane of ScMg, with MgAg at 1.71 Å beneath it as cut"}, "method": {"name": "r²SCAN on a slab", "program": "dft", "known_error": "In our r²SCAN tests, work functions were 0.2 eV too low on average and up to 0.7 (37 faces of 16 crystals), and five elements' mean surface energies within 21% of measurement; compounds' are untested."}, "notes": ["The surface stress is rough: in our test on one face of a metal, it went from 0.8 to 1.9 N/m with the mesh and the thickness.", "The cut leaves half of one plane on each side, and a face that ends in a whole plane can have very different values.", "The cut breaks 25.6 Sc–Mg (2.96 to 3.42 Å), 17.1 Mg–Ag (2.96 to 3.42 Å), 8.5 Mg–Mg (2.96 Å) and 8.5 Sc–Ag (2.96 Å) bonds per nm², for the two new faces together.", "The slab is bare and stoichiometric. A learned potential (PET-OMat) chose its cut and starting positions, from which r²SCAN relaxed it. A reconstruction may have been missed, and no other thickness was tried."], "caution": "Some of these results are doubtful; see the notes after them.", "structure": {"cell": {"a": 6.847}, "sites": [["Sc", "4a", 0, 0, 0], ["Mg", "4b", 0.5, 0.5, 0.5], ["Mg", "4c", 0.25, 0.25, 0.25], ["Ag", "4d", 0.75, 0.75, 0.75]], "relaxed_in": "r²SCAN", "starting_structure": "a calculated one from the Open Quantum Materials Database", "slab": {"atoms": 40, "thickness_A": 17.1, "surface_cell": {"a": 6.85, "b": 6.85, "gamma": 90.0}}}, "values": {"surface_energy_J_per_m2": 1.09, "work_function_eV": 3.33, "tensile_surface_stress_averaged_over_directions_N_per_m": 1.5, "outer_atoms_move_out_from_slab_middle_A": {"Sc": -0.59, "Mg": -0.51}}, "ground_state": {"method": "r²SCAN", "program": "dft", "energy_above_hull_meV_per_atom": 8, "magnetic_order": "none"}, "notes_on_the_results": {"notes": ["Relaxing forms new Sc–Sc bonds of 3.29 Å.", "It moves Mg atoms by up to 1.8 Å, so the values are of a face that has rearranged, and may no longer end as it was cut.", "Another cut of this face gives 1.14 J/m², as the mean of its two sides.", "Another cut of this face gives 1.22 J/m², as the mean of its two sides."]}, "run_times": {"this_property": ["The learned potential PET-OMat, first guess at the structure, which DFT may not use (4 atoms): 8 s on 4 vCPUs (AMD EPYC).", "The learned potential PET-OMat, screening and relaxations of candidate slabs, 3 runs (at most 112 atoms): from 54 s (1 face) to 2.0 min (8 faces) on 16 vCPUs, summing to 4.1 min.", "r²SCAN relaxation in a fixed cell (24 atoms, 48 k-points, cell with vacuum, 4 steps): 3.2 min on 4 vCPUs (Intel Xeon Platinum 8488C).", "r²SCAN single point, 3 runs: from 40 s (4 atoms, 2,592 k-points) to 1.8 min (24 atoms, 96 k-points, cell with vacuum) on 4 vCPUs, summing to 3.6 min.", "r²SCAN relaxation in a fixed cell, 5 runs (cell with vacuum): from 21 s (16 atoms, 64 k-points, 4 steps) to 87 s (40 atoms, 32 k-points, 4 steps) on 16 vCPUs, summing to 4.8 min.", "r²SCAN single point, 7 runs: from 20 s (20 atoms, 144 k-points, cell with vacuum) to 3.0 min (40 atoms, 64 k-points, cell with vacuum) on 16 vCPUs, summing to 9.3 min.", "r²SCAN single point, 2 runs (4 atoms): 69 s (2,448 k-points) and 76 s (2,736 k-points) on 4 vCPUs (Intel Xeon).", "Together these used 5.5 vCPU-hours.", "These runs were for 6 cuts of its faces together."]}}